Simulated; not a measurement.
{"material": "amorphous Hf₇₀Al₂₅La₅ oxide", "family": "amorphous high-κ oxides", "design": {"base": "Hf", "second": "La", "second_percent": 5, "third": "Al", "third_percent": 25, "fourth": null, "fourth_percent": 0, "nitrogen": 0}, "nominal_atomic_percent": {"Al": 8.77, "Hf": 24.56, "La": 1.75, "O": 64.91}, "method": "One cell of this glass, which learned potentials quenched from the melt and DFT then relaxed. One cell's values scatter about the glass's. Springs kept the hot anions from pairing. So fast a quench leaves more disorder than a real glass has, and the composition may really crystallise or unmix. VASP then calculated the cells in r²SCAN+rVV10 at one k-point, without spin. A cell counts as relaxed if no force is over 0.15 eV/Å. A learned potential proposes how the ions follow a strain or a field, and directions in which it slides are pinned. That can leave one cell's modulus a fifth too high. The moduli are Voigt's averages, an upper bound. Neighbours are counted within 1.32 times the cation's usual distance to its three nearest anions, and their means are over the cations. The mean bond length averages each kind of bond's median. The formation energy is from the elements' crystals and molecules, whose runs had their own cutoff and k-meshes, with no correction. The electrons' responses are plain r²SCAN's. The spectrum is of independent electrons on a finer mesh, with the empty bands raised by HSE06's shift. Tauc's line is fitted where α is 30,000 to 200,000 per cm, and no gap is given where it ends well below the cells' lowest transitions. The index is at 633 nm, from ε∞ in a finite field, with that spectrum's dispersion.", "check_against_measurements": {"summary": "Against measurements on dense films and bulk glasses of oxides and oxynitrides, this method's mean error, and its root-mean-square error in a change, were: density 1% low and 5% (45 cases); Young's modulus 18% low and 21% (29 cases); index 1% high and 3% (34 cases); dielectric constant κ 3% low and 37% (76 cases); Tauc gap 13% low and 23% (31 cases, and 1 with no value). Over amorphous materials of all sorts, they were 1% high and 2% for 50 bond lengths, and 1% high and 13% for 53 coordination numbers. No formation energy or thermal conductivity was compared.", "properties": {"density": {"bar": "met", "least_change_taken_as_resolved": "12%"}, "Young's modulus": {"bar": "missed, with an error in a change of 21% (23% among films), against a bar of 11% and 64% for predicting no change", "least_change_taken_as_resolved": "26%"}, "refractive index": {"bar": "missed, with an error in a change of 4.1% among films, against a bar of 3.5% and 19% for predicting no change", "least_change_taken_as_resolved": "7%"}, "dielectric constant κ": {"bar": "missed, with an error in a change of 37% (45% among films), against a bar of 15% and 90% for predicting no change", "least_change_taken_as_resolved": "57%"}, "Tauc gap": {"bar": "missed, with an error in a change of 23%, against a bar of 9% and 39% for predicting no change", "least_change_taken_as_resolved": "26%"}, "mean bond length": {"bar": "missed, with an error in a change of 2.7% among films, against a bar of 2% and 22% for predicting no change", "least_change_taken_as_resolved": "4%"}, "mean coordination number": {"bar": "missed, with an error in a change of 13% (15% among films), against a bar of 10% and 69% for predicting no change", "least_change_taken_as_resolved": "17%"}}}, "atoms_in_the_cell": {"Al": 8, "Hf": 25, "La": 2, "O": 65}, "density_g_per_cm3": 8.306, "youngs_modulus_gpa": 147.463, "mean_coordination": 6.143, "mean_bond_length_angstrom": 2.097, "formation_energy_ev_per_atom": -3.63, "bulk_modulus_gpa": 136.348, "shear_modulus_gpa": 55.868, "failures": [], "structure_from_the_learned_potential": {"cubic_cell_side_angstrom": 10.64, "positions_angstrom": {"Al": [[8.379, 9.779, 3.789], [5.709, 10.233, 5.575], [0.173, 8.857, 2.216], [7.436, 6.68, 9.959], [6.646, 7.667, 4.708], [6.0, 6.16, 2.231], [8.392, 1.61, 5.855], [10.208, 8.693, 9.779]], "Hf": [[7.626, 0.897, 0.885], [4.807, 2.636, 2.696], [5.044, 9.921, 2.448], [2.366, 0.545, 0.745], [8.639, 0.54, 8.663], [2.851, 0.23, 8.08], [0.824, 2.833, 6.757], [3.144, 7.533, 3.038], [3.484, 4.897, 0.559], [9.925, 6.9, 4.56], [8.242, 4.068, 0.319], [2.705, 8.1, 10.1], [8.117, 4.248, 3.754], [0.464, 3.116, 9.875], [1.24, 7.371, 7.02], [3.48, 4.7, 8.195], [5.773, 9.677, 9.569], [3.069, 0.586, 4.629], [8.492, 8.123, 7.371], [2.212, 4.585, 4.488], [5.102, 7.122, 7.64], [0.294, 10.343, 6.083], [0.483, 5.977, 1.566], [5.103, 2.369, 9.953], [8.583, 4.91, 7.34]], "La": [[10.536, 1.766, 2.965], [5.451, 2.831, 6.133]], "O": [[4.227, 0.195, 6.455], [5.814, 1.087, 1.817], [8.851, 5.26, 5.336], [7.264, 9.628, 8.149], [7.853, 5.082, 9.25], [8.78, 3.288, 2.087], [5.099, 7.668, 2.344], [0.065, 7.93, 0.72], [4.863, 4.792, 2.051], [9.059, 2.302, 10.013], [6.485, 9.695, 0.789], [6.832, 6.178, 3.78], [3.522, 2.81, 4.311], [0.872, 10.351, 1.76], [4.119, 0.548, 9.839], [5.13, 5.132, 7.154], [6.874, 0.785, 6.215], [3.532, 6.095, 4.234], [6.692, 2.872, 0.534], [5.585, 8.362, 6.007], [1.457, 1.864, 8.636], [0.175, 8.431, 5.584], [10.319, 3.959, 7.987], [10.23, 4.764, 0.235], [1.87, 9.368, 7.095], [1.793, 10.011, 9.764], [9.382, 8.519, 3.149], [8.759, 7.695, 9.475], [8.563, 0.375, 2.512], [8.853, 2.601, 4.526], [5.145, 0.687, 4.198], [0.972, 5.978, 5.334], [6.281, 3.399, 3.87], [3.757, 2.737, 0.841], [8.256, 8.005, 5.337], [3.582, 9.269, 3.943], [2.535, 6.72, 1.099], [9.143, 10.308, 10.347], [4.063, 8.932, 8.639], [9.684, 5.678, 2.914], [7.708, 3.156, 6.85], [6.723, 0.968, 9.5], [1.048, 2.108, 0.825], [1.908, 1.126, 6.367], [1.061, 7.536, 3.078], [6.623, 9.329, 3.903], [3.517, 9.285, 1.057], [9.911, 9.581, 8.019], [1.117, 0.114, 4.289], [7.242, 5.92, 0.955], [9.792, 1.379, 7.047], [1.018, 7.639, 9.051], [2.077, 4.351, 9.789], [4.229, 2.598, 8.117], [3.076, 6.63, 7.179], [3.702, 6.4, 9.544], [3.361, 0.847, 2.535], [4.854, 4.355, 9.821], [0.765, 3.122, 4.779], [7.176, 6.617, 7.344], [6.028, 7.61, 9.482], [9.112, 0.022, 5.112], [2.435, 4.011, 6.591], [1.795, 4.656, 2.424], [9.889, 6.655, 7.239]]}}, "structure_relaxed_by_dft": {"cubic_cell_side_angstrom": 10.623, "positions_angstrom": {"Al": [[8.356, 9.737, 3.808], [5.695, 10.216, 5.553], [0.178, 8.849, 2.224], [7.435, 6.685, 9.95], [6.611, 7.641, 4.71], [5.989, 6.145, 2.224], [8.374, 1.614, 5.85], [10.197, 8.703, 9.774]], "Hf": [[7.627, 0.907, 0.902], [4.799, 2.622, 2.69], [5.045, 9.897, 2.429], [2.366, 0.572, 0.736], [8.62, 0.562, 8.653], [2.855, 0.235, 8.064], [0.836, 2.828, 6.737], [3.137, 7.526, 3.019], [3.467, 4.885, 0.565], [9.901, 6.88, 4.555], [8.224, 4.073, 0.308], [2.708, 8.093, 10.077], [8.11, 4.224, 3.741], [0.452, 3.121, 9.844], [1.239, 7.351, 7.014], [3.482, 4.687, 8.191], [5.774, 9.66, 9.569], [3.059, 0.576, 4.615], [8.505, 8.132, 7.349], [2.215, 4.577, 4.473], [5.093, 7.113, 7.645], [0.287, 10.328, 6.087], [0.477, 5.971, 1.558], [5.095, 2.355, 9.956], [8.571, 4.916, 7.331]], "La": [[10.522, 1.75, 2.955], [5.431, 2.821, 6.124]], "O": [[4.219, 0.207, 6.425], [5.776, 1.081, 1.765], [8.824, 5.251, 5.324], [7.257, 9.609, 8.139], [7.836, 5.089, 9.231], [8.762, 3.251, 2.065], [5.089, 7.65, 2.317], [0.073, 7.923, 0.725], [4.861, 4.775, 2.043], [9.028, 2.314, 9.961], [6.503, 9.671, 0.798], [6.814, 6.158, 3.777], [3.522, 2.811, 4.309], [0.884, 10.335, 1.752], [4.109, 0.538, 9.829], [5.142, 5.108, 7.155], [6.855, 0.788, 6.207], [3.532, 6.09, 4.218], [6.675, 2.883, 0.541], [5.56, 8.353, 6.003], [1.462, 1.859, 8.628], [0.116, 8.412, 5.622], [10.311, 3.962, 7.961], [10.212, 4.759, 0.233], [1.875, 9.346, 7.07], [1.786, 9.997, 9.742], [9.369, 8.497, 3.143], [8.756, 7.693, 9.455], [8.527, 0.363, 2.544], [8.856, 2.592, 4.521], [5.141, 0.69, 4.167], [0.974, 5.966, 5.32], [6.28, 3.371, 3.852], [3.725, 2.726, 0.836], [8.225, 7.996, 5.312], [3.588, 9.252, 3.931], [2.526, 6.718, 1.089], [9.127, 10.309, 10.346], [4.064, 8.919, 8.62], [9.67, 5.649, 2.904], [7.706, 3.151, 6.834], [6.712, 0.968, 9.499], [1.021, 2.111, 0.818], [1.901, 1.12, 6.354], [1.059, 7.527, 3.089], [6.596, 9.305, 3.897], [3.518, 9.275, 1.046], [9.903, 9.59, 8.027], [1.11, 0.08, 4.283], [7.244, 5.912, 0.96], [9.776, 1.387, 7.04], [1.017, 7.625, 9.037], [2.076, 4.341, 9.769], [4.202, 2.582, 8.117], [3.077, 6.609, 7.178], [3.716, 6.391, 9.529], [3.341, 0.855, 2.532], [4.847, 4.339, 9.814], [0.775, 3.107, 4.758], [7.169, 6.634, 7.335], [6.017, 7.6, 9.49], [9.084, 0.007, 5.131], [2.444, 4.006, 6.568], [1.807, 4.651, 2.4], [9.875, 6.629, 7.227]]}}, "run_times": ["melt and quench on the learned potential PET-MAD-S 1.6 (with VASP's single points, to correct its pressure), 6 runs (97 to 102 atoms): 5,649 to 12,296 s each on 4 vCPUs (AMD EPYC).", "r²SCAN+rVV10 relaxation in VASP, 6 runs (97 to 102 atoms): 213 to 1,066 s each on 16 vCPUs (AMD EPYC, Intel Xeon).", "r²SCAN response to a field in VASP, 4 runs (97 to 102 atoms): 1,352 to 1,751 s each on 16 vCPUs (AMD EPYC).", "r²SCAN+rVV10 force constants in VASP, 4 runs (97 to 102 atoms): 333 to 793 s each on 16 vCPUs (AMD EPYC).", "r²SCAN+rVV10 elastic constants in VASP, 6 runs (97 to 102 atoms): 483 to 1,738 s each on 16 vCPUs (AMD EPYC).", "HSE06 levels in VASP, 4 runs (97 to 102 atoms): 177 to 344 s each on 16 vCPUs (AMD EPYC, Intel Xeon).", "r²SCAN optical spectrum in VASP, 4 runs (97 to 102 atoms): 323 to 1,186 s each on 16 vCPUs (AMD EPYC)."]}